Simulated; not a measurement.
{"formula": "YWN3", "space_group": "C2/c", "property": "point defect", "of": {"defect": "interstitial Y"}, "method": {"name": "HSE06 supercell at one k-point, with the atoms held where r²SCAN left them after a search in PBEsol, and corrected for its size", "program": "VASP 6.6.1, with our DFT code for the band gap and the permittivities, and pydefect 0.10.1 for the correction", "known_error": "This sort of defect wasn't checked systematically, but donors' levels deeper than 0.1 eV were 0.3 eV from measured ones on average, and anion vacancies' 0.5 eV."}, "notes": ["Charges from +3 to +1 were calculated, in a supercell of 60 atoms whose images lie 9.5 Å apart. There, at one mean-value k-point, away from Γ, VASP relaxed eight defect structures with PBEsol, and then, with r²SCAN, the best at each charge that the defect held. A relaxation stops, often at its first step in the second functional, once it is predicted to gain under 4 meV more in the first or 8 meV in the second, and that gain is counted. One that runs out of steps may have up to 50 meV left. The size correction (after Kumagai and Oba) uses a static permittivity of 13.3 to 17.0 by axis.", "Each charge's spin was chosen at a k-point that splits degenerate levels, and in PBEsol unless another came close there, so a higher one may be the true one. Only its likeliest places were calculated, so a lower one may have been missed. Only the nearest neighbours are listed, so longer bonds may be left out.", "The remaining notes are on the crystal's structure and ground state.", "The gap in r²SCAN is typically 20 to 30% too narrow, by our tests."], "caution": "Some of these results are doubtful; see the notes after them.", "values": {"host_band_gap_eV": 3.38, "stable_charges": [3, 2, 1, 0], "further_charges_may_be_stable": true, "transition_levels": [{"charges": "+3/+2", "above_valence_band_eV": 2.3, "below_conduction_band_eV": 1.08}, {"charges": "+2/+1", "above_valence_band_eV": 2.39, "below_conduction_band_eV": 0.99}, {"charges": "+1/0", "above_valence_band_eV": null, "below_conduction_band_eV": null}]}, "structure": {"cell": {"a": 10.997, "b": 9.484, "c": 6.237, "beta": 111.24}, "sites": [["Y", "4e", 0, 0.0893, 0.25], ["Y", "4e", 0, 0.7059, 0.25], ["W", "8f", 0.2091, 0.4093, 0.2321], ["N", "8f", 0.1112, 0.1097, 0.6535], ["N", "8f", 0.133, 0.2417, 0.154], ["N", "8f", 0.143, 0.5011, 0.4436]], "relaxed_in": "r²SCAN", "starting_structure": "a calculated one from the Materials Project"}, "ground_state": {"method": "r²SCAN", "program": "our DFT code", "energy_above_hull_meV_per_atom": 14, "magnetic_order": "none"}, "notes_on_the_results": {"notes": ["VASP then ran HSE06 on three of the defect's structures and on the perfect cell, with the atoms held. Those are the states that were stable in r²SCAN or might become so, and the hybrid hasn't tested any other charge. The valence-band top is the perfect cell's highest level, moved by r²SCAN's step from its k-point to the true top, and the gap of 3.4 eV is HSE06's by our DFT code. These values leave out spin–orbit coupling, which narrows the ground state's gap by 0.02 eV.", "As the Fermi level rises through the gap, the defect's charge goes from +3 to +2, then +1, then 0. (+3/+2) lies 2.30 eV above the valence-band top and 1.08 eV below the conduction-band bottom. (+2/+1) lies 2.39 eV above the valence-band top and 0.99 eV below the conduction-band bottom. (+1/0) isn't settled: at a charge of 0, its electron might trap itself in so polar a crystal, and no distortion that would trap it was calculated. It isn't known whether the defect can turn negative.", "Counting from the valence-band top, the study from r²SCAN's energies, in the same gap, has (+3/+2) at 2.28 eV; (+2/+1) at 2.36 eV; (+1/0) not settled.", "At a charge of +3, it has 6 N at 2.24 to 2.70 Å, and one Y atom has moved 1.6 Å away from it. At a charge of +2, with one unpaired electron and 52% of the atoms' spin on two W and one Y, it has 6 N at 2.27 to 2.52 Å, and one Y atom has moved 1.4 Å away from it. At a charge of +1, it has 6 N at 2.29 to 2.52 Å, and one Y atom has moved 1.3 Å away from it.", "The charge +2 is stable by only 0.05 eV, which is within this method's error, so it may not be stable at all. HSE06 often makes so wide a gap too narrow, by a few tenths of an eV or, in the widest, by over 2 eV, so levels may lie further from one edge or both than is given, and one just inside the true gap may be missed.", "The remaining notes are on the crystal's structure and ground state.", "The crystal lies 14 meV per atom above another structure of this formula, one from our own calculations in space group Pnma."]}, "run_times": {"this_property": ["Our DFT code, r²SCAN single point (20 atoms, 36 k-points): 11 s on 4 vCPUs (Intel Xeon 6975P-C).", "Our DFT code, HSE06 single point with band energies (20 atoms, 36 k-points, bands at 7 k-points): 3.3 min on 16 vCPUs (AMD EPYC).", "Our DFT code, r²SCAN single point with band energies (20 atoms, 75 k-points, bands at 4 k-points): 19 s on 4 vCPUs (Intel Xeon Platinum 8488C).", "Our DFT code, r²SCAN DFPT Γ-point phonons, permittivity and Born charges with their ground state (20 atoms, 48 k-points, further k-points of its own for the field's response): 5 s on one H100 GPU.", "pydefect, finite-size charge corrections, 14 runs: 2 to 3 s each on 4 vCPUs (AMD EPYC), summing to 35 s.", "Its runs, timed or not, include those on the perfect crystal, and the semilocal search for the defect's structures."]}}